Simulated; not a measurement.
{"formula": "V4Mo2Ru3", "space_group": "P-3m1", "property": "plasma frequency and Fermi velocity", "method": {"name": "r²SCAN", "program": "The DFT code and BoltzTraP2 26.3.1", "known_error": "In our tests on 28 metals, its plasma frequencies missed the measured ones by 13% in the median and were mostly too high, most of all in the magnets Fe and FeSn, at 1.7 and 2.6 times the measured."}, "notes": ["BoltzTraP2 interpolated the bands from 1419 irreducible k-points. The sums over the Fermi surface are at 300 K, without spin–orbit coupling. The plasma frequency is Drude's, unscreened. All electrons are taken to have one mean free path λ, which isn't calculated. Correlations that make electrons heavier are left out."], "structure": {"cell": {"a": 4.273, "c": 7.857}, "sites": [["V", "2c", 0, 0, 0.3389], ["V", "2d", "1/3", "2/3", 0.1124], ["Mo", "2d", "1/3", "2/3", 0.7772], ["Ru", "1a", 0, 0, 0], ["Ru", "2d", "1/3", "2/3", 0.4245]], "relaxed_in": "r²SCAN", "starting_structure": "a calculated one from the Alexandria database"}, "values": {"plasma_frequency_eV": 4.74, "rms_fermi_velocity_1e5_m_per_s": 3.3, "resistivity_times_mean_free_path_1e-16_ohm_m2": 8.11, "lowest_plasma_frequency_eV": 4.39, "highest_plasma_frequency_eV": 5.37, "resistivity_times_mean_free_path_along_best_axis_1e-16_ohm_m2": 7.52, "resistivity_times_mean_free_path_along_worst_axis_1e-16_ohm_m2": 8.44}, "ground_state": {"method": "r²SCAN", "program": "dft", "energy_above_hull_meV_per_atom": 83, "magnetic_order": "none"}, "notes_on_the_results": {"notes": ["The plasma frequency is 4.39 eV in the ab plane and 5.37 along c, with a root mean square of 4.74. On their own k-mesh, these sums have 1.09 states per eV and atom at the Fermi level.", "The resistivity times λ is 8.44 × 10⁻¹⁶ Ω m² in the ab plane and 7.52 along c, with a harmonic mean of 8.11."]}, "run_times": {"this_property": ["r²SCAN single point with band energies (9 atoms, 405 k-points, bands at 84 k-points): 19 s on 4 vCPUs (Intel Xeon).", "r²SCAN single point with band energies, 7 runs (9 atoms, 405 k-points): from 9 s (bands at 202 k-points) to 15 s (bands at 709 k-points) on 16 vCPUs, summing to 83 s.", "BoltzTraP2, band interpolation and Boltzmann transport, 4 runs (9 atoms, 6 bands): from 5 s (202 irreducible k-points) to 19 s (1,419 irreducible k-points) on 4 vCPUs (AMD EPYC), summing to 39 s.", "Together these used 26 vCPU-minutes."]}}